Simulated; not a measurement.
{"formula": "Sr2GeS4", "space_group": "Ama2", "property": "infrared spectrum", "method": {"name": "r²SCAN+rVV10, from the harmonic vibrations at Γ and the Born charges, with the response to a field in r²SCAN", "program": "dft", "known_error": "In our tests of r²SCAN on 200 measured infrared and Raman lines of 41 crystals, half of the frequencies were within 1.6% and nine in ten within 7%, soft ones worst, but no intensity was compared with a measurement."}, "notes": ["By symmetry, the optical modes are 8A2, seen in Raman spectra alone; and 11A1 + 8B1 + 12B2, seen in both Raman and infrared spectra.", "Only a few kinds of bond are examined in naming a mode's motion, so it may also stretch others.", "The lines are at their harmonic, transverse frequencies. Stability away from Γ wasn't calculated. Intensities are areas, averaged over directions and for a mole of the formula as it's written. A relative one has the largest as 100, and is null where symmetry forbids the line. Brackets give the direction of the field that is absorbed. Only the main shares of the kinetic energy are given.", "The remaining notes are on the crystal's structure and ground state.", "The gap in r²SCAN+rVV10 is typically 20 to 30% too narrow, by our tests."], "caution": "Some of these results are doubtful; see the notes after them.", "values": {"infrared_active_lines": 31, "strongest_line_cm-1": 260, "its_intensity_km_per_mol": 302, "total_intensity_km_per_mol": 2144, "highest_polar_longitudinal_frequency_cm-1": 410, "lines": [{"frequency_cm-1": 48, "symmetry": "A2", "relative_intensity": null, "raman_active": true, "kinetic_energy": "Sr 83%, S 16%"}, {"frequency_cm-1": 63, "symmetry": "B1 (∥ a)", "relative_intensity": 12, "raman_active": true, "kinetic_energy": "Sr 75%, S 18%"}, {"frequency_cm-1": 65, "symmetry": "A2", "relative_intensity": null, "raman_active": true, "kinetic_energy": "Sr 87%"}, {"frequency_cm-1": 71, "symmetry": "A1 (∥ c)", "relative_intensity": 3, "raman_active": true, "kinetic_energy": "S 42%, Ge 35%, Sr 23%", "motion": "shifts GeS₄ groups"}, {"frequency_cm-1": 76, "symmetry": "B2 (∥ b)", "relative_intensity": 0, "raman_active": true, "kinetic_energy": "Sr 36%, S 34%, Ge 30%", "motion": "shifts GeS₄ groups"}, {"frequency_cm-1": 81, "symmetry": "A1 (∥ c)", "relative_intensity": 5, "raman_active": true, "kinetic_energy": "Sr 80%"}, {"frequency_cm-1": 90, "symmetry": "B2 (∥ b)", "relative_intensity": 22, "raman_active": true, "kinetic_energy": "Sr 63%, S 22%"}, {"frequency_cm-1": 97, "symmetry": "B1 (∥ a)", "relative_intensity": 0, "raman_active": true, "kinetic_energy": "Sr 90%"}, {"frequency_cm-1": 106, "symmetry": "A1 (∥ c)", "relative_intensity": 6, "raman_active": true, "kinetic_energy": "Sr 69%, S 26%"}, {"frequency_cm-1": 112, "symmetry": "B2 (∥ b)", "relative_intensity": 22, "raman_active": true, "kinetic_energy": "Sr 81%"}, {"frequency_cm-1": 113, "symmetry": "A2", "relative_intensity": null, "raman_active": true, "kinetic_energy": "Ge 59%, S 37%", "motion": "shifts GeS₄ groups"}, {"frequency_cm-1": 131, "symmetry": "B1 (∥ a)", "relative_intensity": 17, "raman_active": true, "kinetic_energy": "Sr 47%, S 29%, Ge 23%"}, {"frequency_cm-1": 149, "symmetry": "A1 (∥ c)", "relative_intensity": 28, "raman_active": true, "kinetic_energy": "Sr 54%, S 27%, Ge 19%"}, {"frequency_cm-1": 149, "symmetry": "B2 (∥ b)", "relative_intensity": 4, "raman_active": true, "kinetic_energy": "Sr 68%, S 24%"}, {"frequency_cm-1": 151, "symmetry": "B1 (∥ a)", "relative_intensity": 0, "raman_active": true, "kinetic_energy": "S 89%", "motion": "turns GeS₄ groups"}, {"frequency_cm-1": 159, "symmetry": "A2", "relative_intensity": null, "raman_active": true, "kinetic_energy": "S 88%", "motion": "turns GeS₄ groups"}, {"frequency_cm-1": 165, "symmetry": "B2 (∥ b)", "relative_intensity": 0, "raman_active": true, "kinetic_energy": "Sr 72%"}, {"frequency_cm-1": 167, "symmetry": "A2", "relative_intensity": null, "raman_active": true, "kinetic_energy": "S 95%", "motion": "turns GeS₄ groups"}, {"frequency_cm-1": 180, "symmetry": "B2 (∥ b)", "relative_intensity": 3, "raman_active": true, "kinetic_energy": "S 72%, Ge 17%"}, {"frequency_cm-1": 181, "symmetry": "A1 (∥ c)", "relative_intensity": 0, "raman_active": true, "kinetic_energy": "S 70%, Ge 17%"}, {"frequency_cm-1": 183, "symmetry": "B1 (∥ a)", "relative_intensity": 0, "raman_active": true, "kinetic_energy": "S 86%", "motion": "turns GeS₄ groups"}, {"frequency_cm-1": 205, "symmetry": "B1 (∥ a)", "relative_intensity": 19, "raman_active": true, "kinetic_energy": "S 89%", "motion": "bends GeS₄ groups"}, {"frequency_cm-1": 206, "symmetry": "B2 (∥ b)", "relative_intensity": 51, "raman_active": true, "kinetic_energy": "S 85%", "motion": "bends GeS₄ groups"}, {"frequency_cm-1": 208, "symmetry": "A1 (∥ c)", "relative_intensity": 1, "raman_active": true, "kinetic_energy": "S 84%", "motion": "bends GeS₄ groups"}, {"frequency_cm-1": 213, "symmetry": "A2", "relative_intensity": null, "raman_active": true, "kinetic_energy": "S 89%", "motion": "bends GeS₄ groups"}, {"frequency_cm-1": 224, "symmetry": "A1 (∥ c)", "relative_intensity": 52, "raman_active": true, "kinetic_energy": "S 81%, Ge 18%", "motion": "bends GeS₄ groups"}, {"frequency_cm-1": 231, "symmetry": "B2 (∥ b)", "relative_intensity": 13, "raman_active": true, "kinetic_energy": "S 85%", "motion": "bends GeS₄ groups"}, {"frequency_cm-1": 256, "symmetry": "A2", "relative_intensity": null, "raman_active": true, "kinetic_energy": "S 96%", "motion": "bends GeS₄ groups"}, {"frequency_cm-1": 260, "symmetry": "B1 (∥ a)", "relative_intensity": 100, "raman_active": true, "kinetic_energy": "S 74%, Sr 19%", "motion": "bends GeS₄ groups"}, {"frequency_cm-1": 280, "symmetry": "A1 (∥ c)", "relative_intensity": 91, "raman_active": true, "kinetic_energy": "S 83%", "motion": "bends GeS₄ groups"}, {"frequency_cm-1": 285, "symmetry": "B2 (∥ b)", "relative_intensity": 27, "raman_active": true, "kinetic_energy": "S 83%", "motion": "bends GeS₄ groups"}, {"frequency_cm-1": 354, "symmetry": "A1 (∥ c)", "relative_intensity": 0, "raman_active": true, "kinetic_energy": "S 96%", "motion": "stretches Ge–S"}, {"frequency_cm-1": 355, "symmetry": "B2 (∥ b)", "relative_intensity": 10, "raman_active": true, "kinetic_energy": "S 91%", "motion": "stretches Ge–S"}, {"frequency_cm-1": 363, "symmetry": "A1 (∥ c)", "relative_intensity": 11, "raman_active": true, "kinetic_energy": "S 72%, Ge 28%", "motion": "stretches Ge–S antisymmetrically"}, {"frequency_cm-1": 369, "symmetry": "B2 (∥ b)", "relative_intensity": 59, "raman_active": true, "kinetic_energy": "S 77%, Ge 22%", "motion": "stretches Ge–S antisymmetrically"}, {"frequency_cm-1": 383, "symmetry": "B1 (∥ a)", "relative_intensity": 82, "raman_active": true, "kinetic_energy": "S 70%, Ge 30%", "motion": "stretches Ge–S antisymmetrically"}, {"frequency_cm-1": 389, "symmetry": "A1 (∥ c)", "relative_intensity": 61, "raman_active": true, "kinetic_energy": "S 71%, Ge 29%", "motion": "stretches Ge–S antisymmetrically"}, {"frequency_cm-1": 390, "symmetry": "B2 (∥ b)", "relative_intensity": 8, "raman_active": true, "kinetic_energy": "S 67%, Ge 33%", "motion": "stretches Ge–S antisymmetrically"}, {"frequency_cm-1": 397, "symmetry": "A2", "relative_intensity": null, "raman_active": true, "kinetic_energy": "S 64%, Ge 35%", "motion": "stretches Ge–S antisymmetrically"}]}, "structure": {"cell": {"a": 9.811, "b": 10.161, "c": 7.133}, "sites": [["Sr", "4a", 0, 0, 0], ["Sr", "4b", 0.25, 0.188, 0.4507], ["Ge", "4b", 0.25, 0.2759, 0.9655], ["S", "4b", 0.25, 0.0816, 0.8195], ["S", "4b", 0.25, 0.4284, 0.7412], ["S", "8c", 0.0642, 0.2823, 0.1432]], "relaxed_in": "r²SCAN+rVV10", "starting_structure": "a calculated one from the Open Quantum Materials Database"}, "ground_state": {"method": "r²SCAN+rVV10", "program": "dft", "energy_above_hull_meV_per_atom": 0, "magnetic_order": "none"}, "notes_on_the_results": {"notes": ["The second strongest line, at 280 cm⁻¹, is 91% as strong as the strongest, so a small error could make them change places.", "The Born charges, as means over directions and each element's atoms, are 2.50 for Sr, 2.76 for Ge and −1.94 for S. A line's dipole needn't follow from the mean Born charges, since their principal values run from −2.41 to −1.48 for S."]}, "run_times": {"this_property": ["r²SCAN+rVV10 finite-difference Γ-point phonons with their ground state (14 atoms, 32 k-points): 82 s on 16 vCPUs (Intel Xeon).", "r²SCAN DFPT permittivity and Born charges with their ground state (14 atoms, 32 k-points, further k-points of its own for the field's response): 24 s on 16 vCPUs (Intel Xeon).", "Together these used 28 vCPU-minutes."]}}